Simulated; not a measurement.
{"material": "amorphous SiO₂/largely crystalline HfO₂ with an oxide layer of 50% Ga and 50% Ta", "family": "dipole layers between amorphous silica and largely crystalline hafnia", "design": {"dopant": "Ta", "codopant": "Ga", "share": 50}, "added_cations_1e14_per_cm2": {"Ga": 3.63, "Ta": 3.63}, "method": "Learned potentials made this structure. NEP89 quenched the two films, and PET-MAD relaxed them, and then, with every mass set to 25 u, melted the middle of the stack at 5000 K, held it at 3200 K for 4.5 ps, cooled it to 1400 K in 9 ps and then to 100 K, and relaxed it. r²SCAN at 500 eV (PAW, Γ point, dipole correction) then relaxed it for up to 12 steps, towards 0.12 eV/Å. Atoms tagged 0 stayed where the potentials put them, and those tagged 2 moved as one body. The undoped stacks' and crystalline oxides' values were calculated beforehand in the DFT code, with the same PAW files. A threshold shift is the vacuum step of a blank, which is the same stack with a layer of HfO₂, less this stack's.", "check_against_measurements": "This method missed its check: for six elements, differences between mean shifts were 0.32 V off, where 0.25 was allowed and predicting no change gives 0.44. That supports a large change's direction, and not its size. The other quantities are unchecked. No measured shift was compared for Ga.", "limits": "There is no silicon channel, gate metal or fixed charge, and the layer was put at the interface by hand. The potentials have no explicit long-range electrostatics. PET-MAD's energies favour large dipoles more than r²SCAN's do, so it probably exaggerates differences between layers. The slab's free faces can set its gap. The melt's height is fixed by an assumed volume for each oxide, which the added thickness mostly repeats.", "note": "This is one small glass. Its step scatters from glass to glass by 0.6 to 1.2 V, depending on the layer, so only the mean of many is a prediction. A state's shares are as the DFT code divides it among the atoms, and another division would give other shares.", "zero_of_the_shifts": "The blank only adds HfO₂ to HfO₂, which should shift nothing, yet its vacuum step lies 0.26 ± 0.05 V from that of the stack with no layer, for an unknown cause. So the zero of these shifts is unsure by about that much, and those from the blank were mostly more negative than the measured ones.", "threshold_shift_of_all_cells_V": {"mean": 0.022, "standard_error": 0.058, "cells": 127, "mean_from_the_stack_with_no_layer": 0.29}, "r2SCAN": {"vacuum_step_hafnia_less_silica_eV": -1.788, "slab_gap_eV": 4.053, "highest_filled_state_shares": {"O": 0.95, "Si": 0.0, "Hf": 0.04, "Ga": 0.0, "Ta": 0.0}, "lowest_empty_state_shares": {"O": 0.36, "Si": 0.0, "Hf": 0.2, "Ga": 0.0, "Ta": 0.43}, "threshold_shift_V": 1.014, "largest_force_left_eV_per_angstrom": 0.494, "dopants": {"Ga": {"effective_coordination_number": 3.68, "oxygen_bond_angstrom": 1.831, "share_of_its_oxygens_on_Si": 0.33, "share_of_its_oxygens_on_Hf": 0.42}, "Ta": {"effective_coordination_number": 5.15, "oxygen_bond_angstrom": 1.94, "share_of_its_oxygens_on_Si": 0.37, "share_of_its_oxygens_on_Hf": 0.37}}, "Si_O_Si_bridges": 42, "oxygens_on_one_Si": 12, "O_O_bonds": 0}, "structure_from_the_learned_potentials": {"cell_angstrom": [10.5, 10.5, 29.0], "elements": "O O O O O O Si O O O O Si O Si O O O O O O Si Si O O O Si O O Si Si O O Si O O O Si Si O O O Si O Si O Si O O O O O Si Si Si O O Si Si O Si O Si O Si O O O Si O O O Si O O O Hf O O O Hf Hf Hf O O O Hf Hf O O O O O O O O O O O Hf O O Hf O Hf O Hf O O Hf Hf O O Hf O O Hf Hf Hf O O O O O Hf Hf Hf O O O O O O Hf O O O Hf Hf O O Hf Hf O O O Ga O Ga Ga Ta O O O O O Ga O O O Ta O O O O Ta O Ta O", "tags": "100011010110110101000100011010111101001101001011100110001101101100100010121122221211212212122221111112212112212121122112222121111212211211122212111111111111111111111111", "positions_angstrom": [[0.919, 8.216, 12.738], [0.661, 9.747, 8.082], [6.392, 0.08, 5.817], [7.056, 6.276, 7.707], [9.248, 1.284, 11.924], [7.074, 5.326, 12.587], [3.548, 4.322, 8.329], [3.963, 1.818, 11.824], [1.014, 5.761, 5.459], [1.892, 9.286, 10.551], [4.784, 6.402, 11.816], [2.032, 4.522, 5.758], [3.81, 9.297, 12.505], [6.743, 10.03, 9.736], [0.21, 8.219, 5.964], [8.748, 2.112, 9.379], [8.786, 9.761, 6.807], [3.731, 5.405, 9.492], [6.623, 9.384, 8.231], [3.448, 2.837, 8.976], [7.683, 5.137, 8.638], [5.568, 1.562, 11.55], [4.848, 4.446, 7.36], [6.923, 8.059, 5.882], [3.56, 4.6, 5.106], [10.199, 6.282, 9.423], [3.149, 4.334, 11.813], [0.083, 6.417, 7.87], [1.517, 10.293, 9.344], [8.781, 2.547, 7.831], [5.911, 9.035, 10.712], [2.324, 6.743, 11.171], [9.397, 9.157, 15.49], [1.551, 6.183, 14.58], [0.452, 0.403, 5.704], [10.265, 5.883, 12.753], [10.4, 6.648, 6.26], [6.131, 1.59, 6.384], [0.389, 5.055, 10.25], [6.148, 8.286, 13.158], [1.228, 3.154, 5.309], [10.303, 4.606, 11.719], [7.602, 1.926, 6.944], [0.953, 1.858, 6.27], [0.016, 7.637, 10.231], [5.069, 4.354, 5.753], [8.634, 6.064, 9.569], [6.008, 0.995, 10.066], [6.791, 4.46, 9.84], [2.431, 1.623, 6.88], [10.278, 2.245, 7.324], [0.359, 6.993, 13.816], [9.346, 0.954, 10.383], [3.51, 1.493, 8.072], [5.62, 2.829, 5.432], [5.017, 1.381, 7.538], [5.392, 9.37, 12.233], [7.258, 4.188, 11.406], [8.871, 6.285, 5.774], [3.55, 5.716, 11.073], [0.457, 0.839, 9.994], [7.275, 6.494, 6.115], [6.364, 2.928, 11.876], [1.292, 7.934, 11.15], [2.263, 4.556, 7.37], [8.531, 4.134, 7.699], [8.349, 10.185, 10.037], [10.399, 9.663, 6.636], [6.222, 5.468, 5.36], [3.064, 0.186, 8.881], [8.206, 4.632, 16.527], [7.186, 9.444, 6.696], [5.666, 1.272, 18.245], [4.108, 10.191, 23.882], [4.133, 9.083, 19.808], [9.402, 8.257, 19.849], [9.344, 2.544, 21.88], [7.604, 7.75, 23.836], [7.61, 10.193, 23.884], [5.855, 3.792, 23.464], [5.63, 2.624, 19.734], [7.606, 1.133, 22.359], [0.674, 1.28, 20.277], [7.563, 1.573, 20.135], [4.105, 2.498, 23.831], [7.529, 0.202, 18.422], [4.11, 6.378, 22.358], [9.357, 0.014, 22.07], [9.108, 4.269, 19.065], [4.104, 4.941, 23.89], [9.412, 10.306, 18.949], [2.35, 2.538, 21.879], [0.61, 4.938, 23.894], [9.352, 7.792, 21.878], [5.859, 0.015, 22.067], [4.623, 9.329, 16.285], [2.631, 1.054, 18.176], [4.239, 6.565, 20.121], [2.339, 2.424, 19.697], [7.567, 6.612, 20.183], [0.533, 6.688, 20.299], [5.859, 9.043, 23.456], [5.853, 2.541, 21.876], [4.272, 5.404, 18.295], [7.605, 4.942, 23.894], [9.514, 2.331, 19.572], [3.561, 4.171, 16.846], [0.6, 2.496, 23.834], [9.354, 3.792, 23.468], [5.978, 7.935, 19.78], [5.858, 5.262, 22.074], [4.079, 1.353, 20.284], [7.607, 6.381, 22.364], [2.227, 6.134, 18.566], [5.963, 6.771, 17.972], [2.361, 9.04, 23.457], [0.611, 6.375, 22.362], [4.223, 10.272, 18.193], [0.814, 9.087, 19.742], [2.366, 7.787, 21.872], [7.599, 2.499, 23.837], [4.114, 7.748, 23.83], [9.358, 5.265, 22.082], [2.415, 7.837, 19.733], [4.107, 1.129, 22.356], [0.805, 10.466, 18.151], [3.846, 3.783, 19.523], [7.583, 9.204, 20.049], [9.44, 6.812, 18.327], [0.615, 7.746, 23.828], [3.559, 6.629, 16.44], [2.358, 5.26, 22.072], [9.358, 9.044, 23.462], [0.516, 4.652, 16.988], [2.66, 3.353, 14.359], [0.608, 10.187, 23.887], [7.694, 5.513, 18.172], [9.57, 3.165, 16.536], [2.469, 8.965, 17.859], [2.355, 0.012, 22.068], [0.606, 1.128, 22.361], [2.356, 3.791, 23.464], [0.737, 3.378, 12.204], [5.86, 7.79, 21.872], [0.919, 3.901, 19.788], [3.038, 8.359, 16.146], [10.478, 9.625, 16.612], [2.3, 9.777, 13.342], [6.24, 8.296, 16.397], [5.865, 6.441, 13.473], [6.105, 9.254, 18.15], [9.396, 10.143, 14.245], [5.944, 0.37, 12.591], [7.95, 9.172, 16.37], [0.278, 2.039, 17.931], [10.053, 1.164, 13.532], [9.8, 7.659, 14.842], [8.845, 3.982, 11.497], [6.134, 4.314, 18.738], [0.406, 5.381, 18.712], [8.339, 1.943, 17.708], [6.383, 6.875, 15.244], [9.885, 2.457, 14.795], [1.535, 0.955, 13.085], [2.98, 5.09, 15.322], [1.995, 9.076, 14.936], [2.481, 2.753, 12.632], [4.42, 5.375, 14.21]]}, "structure_after_r2SCAN": {"cell_angstrom": [10.5, 10.5, 29.0], "elements": "O O O O O O Si O O O O Si O Si O O O O O O Si Si O O O Si O O Si Si O O Si O O O Si Si O O O Si O Si O Si O O O O O Si Si Si O O Si Si O Si O Si O Si O O O Si O O O Si O O O Hf O O O Hf Hf Hf O O O Hf Hf O O O O O O O O O O O Hf O O Hf O Hf O Hf O O Hf Hf O O Hf O O Hf Hf Hf O O O O O Hf Hf Hf O O O O O O Hf O O O Hf Hf O O Hf Hf O O O Ga O Ga Ga Ta O O O O O Ga O O O Ta O O O O Ta O Ta O", "tags": "100011010110110101000100011010111101001101001011100110001101101100100010121122221211212212122221111112212112212121122112222121111212211211122212111111111111111111111111", "positions_angstrom": [[1.263, 8.004, 12.72], [0.661, 9.747, 8.082], [6.392, 0.08, 5.817], [7.056, 6.276, 7.707], [9.299, 1.101, 11.872], [7.248, 5.267, 12.399], [3.548, 4.322, 8.329], [4.206, 1.821, 11.757], [1.014, 5.761, 5.459], [1.762, 9.341, 10.568], [4.892, 6.398, 11.805], [2.032, 4.522, 5.758], [3.965, 9.262, 12.056], [6.93, 9.903, 9.743], [0.21, 8.219, 5.964], [8.732, 2.088, 9.371], [8.786, 9.761, 6.807], [3.914, 5.378, 9.456], [6.623, 9.384, 8.231], [3.448, 2.837, 8.976], [7.683, 5.137, 8.638], [5.779, 1.429, 11.576], [4.848, 4.446, 7.36], [6.923, 8.059, 5.882], [3.56, 4.6, 5.106], [10.228, 6.212, 9.416], [3.215, 4.385, 11.764], [0.083, 6.417, 7.87], [1.517, 10.329, 9.319], [8.781, 2.547, 7.831], [6.34, 8.841, 10.824], [2.49, 6.789, 10.861], [10.08, 8.914, 15.284], [1.965, 5.916, 14.343], [0.452, 0.403, 5.704], [10.509, 5.67, 12.632], [10.4, 6.648, 6.26], [6.131, 1.59, 6.384], [0.479, 4.943, 10.109], [5.979, 8.186, 13.38], [1.228, 3.154, 5.309], [10.487, 4.416, 11.581], [7.602, 1.926, 6.944], [0.953, 1.858, 6.27], [0.047, 7.522, 10.296], [5.069, 4.354, 5.753], [8.657, 6.022, 9.588], [6.158, 0.817, 10.106], [6.848, 4.36, 9.812], [2.431, 1.623, 6.88], [10.278, 2.245, 7.324], [0.735, 6.688, 13.67], [9.42, 0.93, 10.3], [3.51, 1.493, 8.072], [5.62, 2.829, 5.432], [5.017, 1.381, 7.538], [5.559, 9.218, 12.217], [7.427, 4.049, 11.325], [8.871, 6.285, 5.774], [3.684, 5.733, 11.007], [0.517, 0.955, 9.899], [7.275, 6.494, 6.115], [6.634, 2.762, 11.873], [1.388, 7.883, 11.08], [2.263, 4.556, 7.37], [8.531, 4.134, 7.699], [8.548, 10.1, 9.878], [10.399, 9.663, 6.636], [6.222, 5.468, 5.36], [3.064, 0.186, 8.881], [9.083, 4.281, 16.314], [7.186, 9.444, 6.696], [6.64, 0.693, 17.999], [5.053, 9.639, 23.648], [5.034, 8.526, 19.606], [10.295, 7.678, 19.628], [10.29, 1.993, 21.647], [8.55, 7.199, 23.603], [8.555, 9.642, 23.651], [6.801, 3.24, 23.231], [6.652, 1.993, 19.528], [8.552, 0.582, 22.126], [1.632, 0.78, 20.028], [8.472, 1.038, 19.937], [5.051, 1.946, 23.598], [8.441, -0.37, 17.949], [5.056, 5.826, 22.125], [10.302, -0.538, 21.837], [10.151, 3.722, 18.724], [5.05, 4.39, 23.656], [10.291, 10.084, 18.805], [3.296, 1.986, 21.646], [1.556, 4.386, 23.661], [10.298, 7.24, 21.645], [6.804, -0.537, 21.834], [5.326, 9.278, 16.016], [3.504, 0.647, 17.943], [5.129, 6.028, 19.975], [3.284, 1.922, 19.505], [8.54, 6.098, 19.983], [1.465, 6.141, 20.057], [6.805, 8.492, 23.223], [6.798, 1.99, 21.643], [5.257, 4.76, 18.292], [8.551, 4.391, 23.66], [10.379, 1.694, 19.309], [4.369, 4.009, 16.681], [1.546, 1.944, 23.601], [10.3, 3.241, 23.235], [6.849, 7.385, 19.505], [6.804, 4.711, 21.841], [5.033, 0.727, 20.015], [8.552, 5.83, 22.131], [3.202, 5.732, 18.304], [6.808, 6.08, 17.9], [3.306, 8.488, 23.224], [1.556, 5.824, 22.128], [5.072, 9.856, 18.072], [1.635, 8.569, 19.479], [3.312, 7.235, 21.639], [8.545, 1.948, 23.604], [5.06, 7.197, 23.596], [10.304, 4.714, 21.848], [3.308, 7.379, 19.481], [5.052, 0.577, 22.123], [1.659, 10.04, 17.912], [4.871, 3.192, 19.448], [8.505, 8.64, 19.574], [10.371, 6.291, 18.101], [1.561, 7.194, 23.595], [3.994, 6.588, 15.864], [3.304, 4.708, 21.838], [10.303, 8.493, 23.228], [1.585, 4.309, 16.648], [2.917, 3.186, 14.277], [1.554, 9.635, 23.654], [8.603, 5.001, 18.018], [10.384, 2.776, 16.362], [3.318, 8.607, 17.662], [3.3, -0.54, 21.835], [1.551, 0.576, 22.128], [3.302, 3.24, 23.231], [0.904, 3.178, 12.043], [6.805, 7.239, 21.639], [2.012, 3.466, 19.485], [3.726, 8.352, 15.771], [11.107, 9.152, 16.514], [2.6, 9.732, 13.112], [6.873, 8.238, 15.914], [6.029, 6.224, 13.417], [6.857, 8.631, 17.816], [10.168, 9.88, 14.045], [6.073, 0.228, 12.635], [8.595, 9.12, 16.084], [1.142, 1.575, 17.642], [10.449, 0.989, 13.253], [10.234, 7.364, 14.748], [9.01, 3.832, 11.409], [7.155, 3.668, 18.585], [1.377, 4.898, 18.46], [9.16, 1.49, 17.434], [6.92, 6.652, 15.078], [10.404, 2.183, 14.595], [1.814, 0.869, 12.799], [3.355, 4.876, 15.325], [2.652, 9.377, 14.844], [2.708, 2.722, 12.519], [4.845, 4.941, 14.076]]}, "run_times": ["melt and quench of 2 cells with the learned potential PET-MAD, 64 runs (168 atoms): 1,980 to 5,431 s each on 4 vCPUs (AMD EPYC, Intel Xeon).", "r²SCAN relaxation, 128 runs (168 atoms): 87 to 1,129 s each on 16 vCPUs (AMD EPYC, Intel Xeon).", "HSE06 single point, 4 runs (168 atoms): 411 to 964 s each on 16 vCPUs (AMD EPYC, Intel Xeon)."]}